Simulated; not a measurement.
{"formula": "CrMnFeGe", "space_group": "I-4m2", "property": "magnetic ground state among collinear orders", "method": {"name": "r²SCAN", "program": "dft", "known_error": "On metals of V to Ni other than oxides and halides in our tests, it told rightly whether a magnet has a net moment or is an antiferromagnet in 82 of 96, made strong magnets' net moments 14% too large on average, and gave moments to 13 of 22 that have no magnetic order. Its competing phases and elements may have used any of our builds. Put on one zero, their energies agreed within 0.13 meV per atom in nine of ten, but about one magnetic run in fifty ended in another state."}, "notes": ["The moments are spins alone, and a site's is that within a sphere whose radius is about 0.4 of its atom's shortest bond.", "Moments that are too large can reverse the polarisation's sign, as they do in iron.", "r²SCAN puts the magnetic metals Cr, Fe and Co too low in energy beside many of their compounds, so one that has been made can seem unstable, most of all where that element is among its competing phases.", "In our tests r²SCAN made most magnetic metals' net moments too large, a few by over half. A weak moment can be several times too large, and even a large one may not be real."], "caution": "Some of these results are doubtful; see the notes after them.", "values": {"magnetic_order": "ferrimagnetic", "kind_of_order_is_decided_in_this_method": true, "net_moment_μB_per_formula_unit": 2.77, "magnetisation_T": 0.6, "site_moments_μB": {"Cr": -3.12, "Mn": 3.46, "Fe": 2.72}, "spin_polarisation_at_fermi_level_percent": -69, "list_of_orders": [{"order": "the ground state's order (spins opposed in all of the Cr–Mn pairs at 2.67 Å, all of the Cr–Fe pairs at 2.67 Å and none of the Fe–Mn pairs at 2.67 Å)", "energy_meV_per_magnetic_atom": -304}, {"order": "spins opposed in half of the Cr–Mn pairs at 2.67 Å, half of the Cr–Fe pairs at 2.67 Å and none of the Fe–Mn pairs at 2.67 Å", "energy_meV_per_magnetic_atom": -207}, {"order": "spins opposed in 3/4 of the Cr–Mn pairs at 2.67 Å, 1/4 of the Cr–Fe pairs at 2.67 Å and half of the Fe–Mn pairs at 2.67 Å", "energy_meV_per_magnetic_atom": -163}, {"order": "Cr and Fe opposed to Mn (spins opposed in all of the Cr–Mn pairs at 2.67 Å, none of the Cr–Fe pairs at 2.67 Å and all of the Fe–Mn pairs at 2.67 Å) (2.1 μB on Fe)", "energy_meV_per_magnetic_atom": -137}, {"order": "parallel spins", "energy_meV_per_magnetic_atom": 0}, {"order": "Cr and Mn opposed to Fe (spins opposed in none of the Cr–Mn pairs at 2.67 Å, all of the Cr–Fe pairs at 2.67 Å and all of the Fe–Mn pairs at 2.67 Å)", "energy_meV_per_magnetic_atom": 55}]}, "structure": {"cell": {"a": 3.781, "c": 7.541}, "sites": [["Cr", "2a", 0, 0, 0], ["Mn", "2c", 0, 0.5, 0.25], ["Fe", "2d", 0, 0.5, 0.75], ["Ge", "2b", 0, 0, 0.5]], "relaxed_in": "r²SCAN", "starting_structure": "a calculated one from the Open Quantum Materials Database"}, "ground_state": {"method": "r²SCAN", "program": "dft", "energy_above_hull_meV_per_atom": 84}, "notes_on_the_results": {"notes": ["By their coarse meshes of k-points, the list's energies can be several meV off.", "The polarisation is averaged over about 0.1 eV, and is negative since it favours the minority spin.", "The crystal's relaxation began in space group F-43m with 4 atoms in the primitive cell, and didn't keep that symmetry.", "Spins are opposed in all of the Cr–Fe pairs at 2.67 Å and in all of the Cr–Mn pairs at 2.67 Å.", "This is the lowest state found from 36 collinear starts. The list's distances and energies, per Cr or Mn or Fe atom, are from rougher runs with fewer k-points, on one structure close to the final one. With the two compared states relaxed and with the full k-points, this state lies 268 meV per Cr or Mn or Fe atom below parallel spins. The list leaves out further states."]}}